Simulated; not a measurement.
{"formula": "Co", "space_group": "P6_3/mmc", "property": "sound speeds, the Debye temperature, and rough estimates of the thermal conductivity", "method": {"name": "Christoffel's equation for sound, starting from the crystal as relaxed in BEEF-vdW", "program": "VASP 6.6.1", "run_in": "BEEF-vdW", "by_quantity": ["Debye temperature, longitudinal speed of sound, transverse speed of sound: BEEF-vdW, from the elastic constants"], "in_general": "The elastic constants, from strained cells in the ground state's own method, give the speeds and the Debye temperature. Cahill's model gives the conductivity of a glass, and Slack's formula a rough one for the crystal, with no scattering calculated and the anharmonicity guessed from Poisson's ratio. In our test on 51 measured crystals, with r²SCAN's elastic constants, Slack's was typically off by a factor of 2.6, either way. The ground state's own program gives the stresses. Our own scripts fit the elastic constants to them, and apply the published formulas."}, "structure": {"cell": {"a": 2.511, "c": 4.058}, "sites": [["Co", "2c", "1/3", "2/3", 0.25]], "relaxed_in": "BEEF-vdW", "starting_structure": "a measured one from the Crystallography Open Database"}, "values": {"longitudinal_sound_speed_of_a_polycrystal_in_km/s": 6.09, "shear_sound_speed_of_a_polycrystal_in_km/s": 3.32, "Debye_mean_of_the_sound_speeds_in_km/s": 3.69, "highest_sound_speed_in_any_direction_in_km/s": 6.58, "lowest_sound_speed_in_any_direction_in_km/s": 3.14, "acoustic_impedance_of_a_polycrystal_in_MRayl": 53.8, "Debye_temperature_from_the_elastic_constants_in_K": 492, "least_lattice_thermal_conductivity_at_300_K_by_Cahill's_model_in_W/(m_K)": 1.19, "lattice_thermal_conductivity_at_300_K_by_Slack's_formula_in_W/(m_K)": null}, "notes_on_the_results": {"notes": ["Sound, from the elastic constants by VASP's BEEF-vdW: in a polycrystal 6.09 km/s lengthwise and 3.32 in shear, from a bulk modulus of 198 GPa, a shear modulus of 97.2 GPa and a density of 8.83 g/cm³. Its acoustic impedance is 53.8 MRayl.", "The three waves' speeds in km/s are 6.15, 3.19 and 3.14 along a; 6.58, 3.19 and 3.19 along c. Over all directions they range from 3.14 to 6.58.", "Debye temperature: 492 K, from a mean speed of 3.69 km/s, which is over the single crystal's directions and weights the slowest waves most.", "Cahill's model gives 1.19 W/(m K) at 300 K for the conductivity that its lattice would have as a glass, which is roughly the least that it could have.", "In BEEF-vdW it is a metal, whose electrons carry and scatter heat, so Slack's estimate is left out."]}, "run_times": {"this_calculation": ["The learned potential PET-OMat, finite-difference Hessian to precondition DFT's relaxation, 5 runs (2 atoms): 1 to 8 s each on 4 vCPUs (AMD EPYC), summing to 19 s.", "VASP, BEEF-vdW relaxation in a fixed cell for the elastic constants, 5 runs (2 atoms, 20,480 k-points, spin-polarised): from 3.4 min (1 step) to 66 min (4 steps) on 16 vCPUs (AMD EPYC), summing to 2.2 h.", "Together these used 35 vCPU-hours."]}}